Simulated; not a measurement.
{"formula": "AuInAl", "space_group": "P4/nmm", "property": "electric field gradients and quadrupole couplings", "method": {"name": "r²SCAN", "program": "dft", "known_error": "In our tests on 74 crystals, 83 quadrupole couplings of various elements lay typically 10% from the measured ones, and within 25% four times in five, though small ones can be far off."}, "notes": ["Spin–orbit coupling is left out, which can move the gradients at and beside Au and In. In our tests it moved some heavy elements' by next to nothing, and Bi's in Bi₂Se₃ by over half."], "caution": "Some of these results are doubtful; see the notes after them.", "values": {"sites": null}, "structure": {"origin_choice": 2, "cell": {"a": 4.422, "c": 6.325}, "sites": [["Au", "2c", 0.25, 0.25, 0.2855], ["In", "2a", 0.75, 0.25, 0], ["Al", "2b", 0.75, 0.25, 0.5]], "relaxed_in": "r²SCAN", "starting_structure": "a calculated one from the Open Quantum Materials Database"}, "ground_state": {"method": "r²SCAN", "program": "dft", "energy_above_hull_meV_per_atom": 22, "magnetic_order": "none"}, "notes_on_the_results": {"notes": ["The gradients are for atoms at rest. Vzz is the tensor's principal value of largest size, in 10²¹ V/m², and η its asymmetry. C_Q is the size of eQVzz/h, for ¹⁹⁷Au, which has spin 3/2 and Q = +547 mb (Stone, IAEA, INDC(NDS)-0833, 2021). None is given as a value, since a gradient at Au didn't settle.", "The gradient at Au didn't settle, since its Vzz of about +0.83 changes by 0.61 on a coarser mesh of k-points.", "Vzz at other sites: In −3.35, Al +0.72.", "At another element's site that isn't called unsure, a coarser mesh of k-points may change the gradient by up to a quarter, or by 0.04 × 10²¹ V/m² where it is small."]}, "run_times": {"this_property": ["r²SCAN single point with electric field gradients (6 atoms, 3,042 k-points, 800 eV cutoff): 21 s on 16 vCPUs (AMD EPYC).", "r²SCAN single point with electric field gradients (6 atoms, 1,400 k-points, 800 eV cutoff): 38 s on 4 vCPUs (AMD EPYC).", "Together these used 8.1 vCPU-minutes."]}}